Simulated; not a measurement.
{"formula": "NiCu6Ga", "space_group": "I4/mmm", "property": "optical response and colour of a metal", "method": {"name": "r²SCAN", "program": "dft", "known_error": "In our tests on 21 metals, its reflectance near 633 nm missed the measured one by 4 percentage points in the median, but by 19 to 28 in copper, TiN and AuAl₂, and in an earlier test by 38 in VN."}, "notes": ["The spectrum is that of independent particles, without local fields or spin–orbit coupling. The free electrons' damping isn't calculated, but taken as 0.1 eV. The transitions between bands are smeared by 0.1 eV, and their lifetimes, which would smooth peaks and dips, are left out.", "A reflectance is a flat surface's at normal incidence, and the colour is that of its mirror reflection in daylight. They and ε are means over polarisations. The film is free-standing and has that mean ε, and the sunlight is AM1.5G. The sphere is far smaller than the wavelength, and a value for a range is a mean over photon energy.", "r²SCAN puts the filled d bands of Cu too high, so any transitions from them begin too low, in a true metal by some tenths of an eV.", "The lowest plasmon is taken as the first energy at which ε₁ rises through zero with an ε₂ under 2, or under 5 if that zero is sharp. The strongest peak of energy loss can lie far higher. Over 8 eV ε₁ often grazes zero, so the plasmon can be many eV wide, and another zero could have counted. Its energy hasn't been tested against measurement."], "values": {"unscreened_plasma_energy_of_free_electrons_eV": 7.11, "least_unscreened_plasma_energy_over_polarisations_eV": 6.11, "polarisation_of_plasmon_and_onset": "across c", "lowest_plasmon_eV": 10.93, "interband_onset_eV": null, "reflectance_percent": {"450 nm": 59, "550 nm": 66, "633 nm": 69, "650 nm": 70}, "permittivity_at_633_nm": {"ε1": -13, "ε2": 14}, "interband_ε2": {"0.5 eV": 49, "0.75 eV": 32, "1 eV": 32, "1.25 eV": 15, "1.5 eV": 14, "2 eV": 13, "3 eV": 7.7, "5 eV": 7.5}, "plasmonic_quality_−ε1/ε2_at_633_nm": 0.87, "colour_CIELAB": {"L*": 85, "a*": -1, "b*": 7, "C*": 7}, "sunlight_absorbed_by_an_opaque_piece_percent": 26, "daylight_through_a_10_nm_film_percent": 30, "width_of_hyperbolic_range_eV": 0.0, "absorption_of_a_small_sphere_in_water_um2_per_um3": {"400 to 700 nm": 23, "700 to 1350 nm": 3.5}, "mean_interband_ε2_from_800_to_2500_nm": 27}, "structure": {"cell": {"a": 3.535, "c": 14.836}, "sites": [["Ni", "2a", 0, 0, 0], ["Cu", "4e", 0, 0, 0.2477], ["Cu", "8g", 0, 0.5, 0.1266], ["Ga", "2b", 0, 0, 0.5]], "relaxed_in": "r²SCAN", "starting_structure": "a calculated one from the Alexandria database"}, "ground_state": {"method": "r²SCAN", "program": "dft", "energy_above_hull_meV_per_atom": 22, "magnetic_order": "none"}, "notes_on_the_results": {"notes": ["The free electrons' plasma energy is 7.11 eV (7.6 across c and 6.1 along c). The plasmon is given for light polarised across c, where the crystal conducts best. With the transitions between bands, the lowest plasmon lies at 10.93 eV, where that polarisation's ε₁ rises through zero and ε₂, with the free electrons' part, is 2.0.", "Up to 8 eV, the mean ε₂ of the transitions between bands has a local peak of 7.5 at 5.0 eV. For light polarised across c, the ε₂ of the transitions between bands is already over 1 at 0.3 eV, the lowest energy that is looked at, so no onset is given. A clear window, in which it stays under 1 just above the plasmon, is looked for only where the plasmon lies under 5 eV.", "The absorption of a small sphere of it in water has no strong, clear peak between 0.5 and 5 eV, but rises to 64 μm² per μm³ by 5 eV. The sphere's plasmon needs ε₁ near −3.5 and a small ε₂."]}, "run_times": {"this_property": ["r²SCAN single point with independent-particle optics (8 atoms, 576 k-points, 112 bands, k·p interpolation between the k-points): 80 s on 4 vCPUs (AMD EPYC)."]}}